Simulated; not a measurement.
{"formula": "Ti6IrC4", "space_group": "Cmcm", "property": "optical response and colour of a metal", "method": {"name": "r²SCAN", "program": "dft", "known_error": "In our tests on 21 metals, its reflectance near 633 nm missed the measured one by 4 percentage points in the median, but by 19 to 28 in copper, TiN and AuAl₂, and in an earlier test by 38 in VN."}, "notes": ["The spectrum is that of independent particles, without local fields or spin–orbit coupling. The free electrons' damping isn't calculated, but taken as 0.1 eV. The transitions between bands are smeared by 0.1 eV, and their lifetimes, which would smooth peaks and dips, are left out.", "A reflectance is a flat surface's at normal incidence, and the colour is that of its mirror reflection in daylight. They and ε are means over polarisations. The film is free-standing and has that mean ε, and the sunlight is AM1.5G. The sphere is far smaller than the wavelength, and a value for a range is a mean over photon energy.", "The lowest plasmon is taken as the first energy at which ε₁ rises through zero with an ε₂ under 2, or under 5 if that zero is sharp. The strongest peak of energy loss can lie far higher. Over 8 eV ε₁ often grazes zero, so the plasmon can be many eV wide, and another zero could have counted. Its energy hasn't been tested against measurement."], "values": {"unscreened_plasma_energy_of_free_electrons_eV": 2.23, "least_unscreened_plasma_energy_over_polarisations_eV": 1.89, "polarisation_of_plasmon_and_onset": "along a", "lowest_plasmon_eV": 11.71, "interband_onset_eV": null, "reflectance_percent": {"450 nm": 49, "550 nm": 50, "633 nm": 48, "650 nm": 49}, "permittivity_at_633_nm": {"ε1": 5.0, "ε2": 18}, "interband_ε2": {"0.5 eV": 72, "0.75 eV": 46, "1 eV": 41, "1.25 eV": 32, "1.5 eV": 30, "2 eV": 18, "3 eV": 16, "5 eV": 11}, "colour_CIELAB": {"L*": 76, "a*": -1, "b*": 1, "C*": 1}, "sunlight_absorbed_by_an_opaque_piece_percent": 45, "daylight_through_a_10_nm_film_percent": 23, "width_of_hyperbolic_range_eV": 0.0, "absorption_of_a_small_sphere_in_water_um2_per_um3": {"400 to 700 nm": 13, "700 to 1350 nm": 4.7}, "mean_interband_ε2_from_800_to_2500_nm": 42}, "structure": {"cell": {"a": 3.074, "b": 10.354, "c": 16.464}, "sites": [["Ti", "4a", 0, 0, 0], ["Ti", "4c", 0, 0.1515, 0.25], ["Ti", "8f", 0, 0.2761, 0.5776], ["Ti", "8f", 0, 0.4593, 0.1482], ["Ir", "4c", 0, 0.8391, 0.25], ["C", "8f", 0, 0.0917, 0.121], ["C", "8f", 0, 0.3613, 0.039]], "relaxed_in": "r²SCAN", "starting_structure": "a calculated one from the Alexandria database"}, "ground_state": {"method": "r²SCAN", "program": "dft", "energy_above_hull_meV_per_atom": 36, "magnetic_order": "none"}, "notes_on_the_results": {"notes": ["The free electrons' plasma energy is 2.23 eV (2.8 along a, 1.9 along b and 1.9 along c). The plasmon is given for light polarised along a, where the crystal conducts best. That polarisation's ε₁ first rises through zero at 0.32 eV, but with an ε₂ of 92 that is too damped to count as a plasmon. The lowest zero that is sharp, or has little loss, is the plasmon at 11.71 eV.", "For light polarised along a, the ε₂ of the transitions between bands is already over 1 at 0.3 eV, the lowest energy that is looked at, so no onset is given. A clear window, in which it stays under 1 just above the plasmon, is looked for only where the plasmon lies under 5 eV.", "At 633 nm, depending on the polarisation, it reflects 53% along a, 47% along b and 45% along c, a contrast of 9 points by the unrounded values.", "The absorption of a small sphere of it in water has no strong, clear peak between 0.5 and 5 eV, but rises to 45 μm² per μm³ by 5 eV. The sphere's plasmon needs ε₁ near −3.5 and a small ε₂.", "From 4.25 eV to 5.13 eV, ε₁ is negative for one polarisation and positive for another, and that is the widest of several such stretches. But to count as hyperbolic it has to be larger in size than ε₂ in both, and no such range is 0.05 eV wide. Within that stretch it comes nearest at 4.54 eV, where ε is −1.4 + 12i along a, −0.70 + 14i along b and 1.4 + 13i along c."]}, "run_times": {"this_property": ["r²SCAN single point with independent-particle optics (22 atoms, 300 k-points, 261 bands, k·p interpolation between the k-points): 1.7 min on 16 vCPUs (AMD EPYC)."]}}